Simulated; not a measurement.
{"formula": "Mn3Co", "space_group": "P4/mmm", "property": "magnetocrystalline anisotropy and orbital moments", "method": {"name": "r²SCAN with spin–orbit coupling, by second variation with a local stand-in for r²SCAN's exchange–correlation kernel in the spins' response", "program": "dft", "known_error": "On 20 ferromagnetic metals in our tests, given their measured structures and orders, it had the measured easy direction for 15 and the anisotropy constant within a factor of two for 10, but another order can reverse its sign."}, "notes": ["These values belong to the calculated collinear order, which may well not be the real one, and another order would have others.", "Orbital moments are means over a site's atoms, within atomic spheres, in second variation, and positive where parallel to the atom's spin.", "The anisotropy field is 2K/M, the magnetic hardness is √(K/μ₀M²), and the bound on the energy product is for a coercivity as large as that field.", "The finest k-mesh has 6,912 points, with 42 empty bands and a smearing of 0.1 eV.", "The remaining notes are on the crystal's structure and ground state.", "r²SCAN puts the magnetic metals Cr, Fe and Co too low in energy beside many of their compounds, so one that has been made can seem unstable, most of all where that element is among its competing phases.", "r²SCAN can give a metal moments that are too large, or that the real one lacks, and can choose the wrong order.", "r²SCAN's large moments on Mn made several metals' volumes over 5% too large in our tests."], "caution": "The crystal's structure or ground state is in some doubt; see the notes after the results.", "values": {"anisotropy_constant_MJ_per_m3": 0.65, "anisotropy_energy_meV_per_magnetic_atom": 0.052, "easy_axis": "c", "direction_is_clear_of_the_k_point_error": true, "anisotropy_field_T": 1.5, "magnetic_hardness_parameter": 0.85, "bound_on_the_energy_product_kJ_per_m3": 225, "spin_magnetisation_T": 1.06, "orbital_moments_μB": {"spins along c": {"Mn2": 0.006, "Mn1": 0.006, "Co": 0.045}, "spins along a": {"Mn2": 0.005, "Mn1": 0.007, "Co": 0.045}}}, "structure": {"cell": {"a": 4.049, "c": 3.153}, "sites": [["Mn", "1a", 0, 0, 0], ["Mn", "2e", 0, 0.5, 0.5], ["Co", "1c", 0.5, 0.5, 0]], "relaxed_in": "r²SCAN", "starting_structure": "a calculated one from the Open Quantum Materials Database"}, "ground_state": {"method": "r²SCAN", "program": "dft", "energy_above_hull_meV_per_atom": 73, "magnetic_order": "ferrimagnetic"}, "notes_on_the_results": {"notes": ["In the calculated order, spins are opposed in all of the Mn1–Mn2 pairs at 2.57 Å and in all of the Co–Mn1 pairs at 2.86 Å. An element's sites are numbered as they come in the structure. The real crystal's pattern can be another.", "Spin–orbit coupling is added to the collinear state by second variation. In r²SCAN the spin moments within atomic spheres are Mn2 3.44, Mn1 −3.57, Co 1.56 μB. The magnetic atoms are taken to be those of Mn2, Mn1 and Co.", "The easy axis is c. Spins at right angles to it, along a, cost 0.052 meV per magnetic atom more, so K = 0.65 MJ/m³, to within about 0.01 from the k-points and their smearing.", "In meV per magnetic atom, the energy along a less that along c is made of +0.045 from spin–orbit coupling in second variation and +0.007 from the dipolar fields of every atom's moment (without a sample's shape). Half the change in each element's spin–orbit energy is Mn +0.014, Co +0.030. That splits what two elements cause together equally between them, and would add up to the first part if second order were exact.", "The anisotropy is for 0 K, and includes the dipolar energy. We haven't tested the orbital moments against measurements. The anisotropy belongs to the distorted crystal, and can be quite different in space group Pm-3m, with which the relaxation began.", "The remaining notes are on the crystal's structure and ground state.", "The crystal's relaxation moved far from the starting structure.", "The crystal's relaxation began in space group Pm-3m with 4 atoms in the primitive cell, and didn't keep that symmetry.", "Another structure of this formula, one from the Materials Project in space group Cmcm, lies 9 meV per atom below the crystal.", "A non-collinear magnetic order, of which none was calculated, is likely to be lower."]}, "run_times": {"this_property": ["r²SCAN single point with force-theorem magnetic anisotropy (4 atoms, 864 k-points, spin-polarised): 93 s on 4 vCPUs (Intel Xeon).", "r²SCAN single point with force-theorem magnetic anisotropy (4 atoms, 864 k-points, 6,912-point k-mesh for the non-self-consistent bands, spin-polarised): 52 s on 16 vCPUs (Intel Xeon).", "pymatgen, Ewald sums of magnetic dipoles: 1 s on 4 vCPUs (AMD EPYC).", "Together these used 20 vCPU-minutes."]}}